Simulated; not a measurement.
{"formula": "K3OI", "space_group": "Pm-3m", "property": "point defect", "of": {"defect": "interstitial K"}, "method": {"name": "HSE06 supercell at one k-point, with the atoms held where r²SCAN+rVV10 left them after a search in PBEsol, and corrected for its size", "program": "VASP 6.6.1, with our DFT code for the band gap and the permittivities, and pydefect 0.10.1 for the correction"}, "notes": ["Charges from +1 to −1 were calculated, in a supercell of 50 atoms whose images lie 11.7 Å apart. There, at one mean-value k-point, away from Γ, VASP relaxed seven defect structures with PBEsol, and then, with r²SCAN+rVV10, the best at each charge that the defect held. A relaxation stops, often at its first step in the second functional, once it is predicted to gain under 4 meV more in the first or 8 meV in the second, and that gain is counted. One that runs out of steps may have up to 50 meV left. The size correction (after Kumagai and Oba) uses a static permittivity of 7.8.", "Only its likeliest places were calculated, so a lower one may have been missed. Only the nearest neighbours are listed, so longer bonds may be left out.", "A shallow level's depth isn't the hybrid's own, since the model takes its mass and permittivity from the study in r²SCAN.", "The remaining notes are on the crystal's structure and ground state.", "The gap in r²SCAN+rVV10 is typically 20 to 30% too narrow, by our tests."], "caution": "Some of these results are doubtful; see the notes after them.", "values": {"host_band_gap_eV": 2.37, "stable_charges": [1, 0], "transition_levels": [{"charges": "+1/0", "above_valence_band_eV": 2.3, "below_conduction_band_eV": 0.08, "kind": "shallow donor"}]}, "structure": {"cell": {"a": 5.25}, "sites": [["K", "3c", 0, 0.5, 0.5], ["O", "1b", 0.5, 0.5, 0.5], ["I", "1a", 0, 0, 0]], "relaxed_in": "r²SCAN+rVV10", "starting_structure": "a measured one from the Crystallography Open Database"}, "ground_state": {"method": "r²SCAN+rVV10", "program": "our DFT code", "energy_above_hull_meV_per_atom": 0, "magnetic_order": "none"}, "notes_on_the_results": {"notes": ["VASP then ran HSE06 on two of the defect's structures and on the perfect cell, with the atoms held. Those are the states that were stable in r²SCAN or might become so, and the hybrid hasn't tested any other charge. The valence-band top is the perfect cell's highest level, moved by r²SCAN's step from its k-point to the true top, and the gap of 2.4 eV is HSE06's by our DFT code. These values leave out spin–orbit coupling, which hardly changes the ground state's gap.", "As the Fermi level rises through the gap, the defect's charge goes from +1 to 0. (+1/0) is shallow: no deeper state of its electron was found, and a hydrogen-like model with a calculated band mass of 0.35 free-electron masses binds it by roughly 0.077 eV. No negative state was found to be stable in the gap.", "Counting from the valence-band top, the study from r²SCAN+rVV10's energies, in the same gap, has (+1/0) shallow, about 0.077 eV from the conduction-band bottom by a hydrogen-like model.", "At a charge of +1, it has 2 O at 2.62 Å, 3 K at 2.85 to 3.16 Å and 2 I at 3.23 Å, and one K atom has moved 1.4 Å away from it.", "In HSE06 some of the charge is in a band at a charge of 0, so that state is left out.", "These further numbers aren't settled. A state at a charge of 0 isn't counted, since some of the charge is in a band. If it is counted, then by HSE06's own states, at +1 and 0, (+1/0) lies 0.15 eV inside the conduction band. The energy of so spread an electron depends on the cell. At its one k-point, the perfect crystal's lowest empty level lies 0.47 eV above the conduction-band bottom, and the electron gains up to 0.09 eV by exchange with itself.", "The remaining notes are on the crystal's structure and ground state.", "Learned potentials relaxed some other structures of this formula and put them higher, and DFT didn't calculate them, so one may still be lower."], "on_the_method": {"known_error": "This sort of defect wasn't checked systematically, but donors' levels deeper than 0.1 eV were 0.3 eV from measured ones on average, and anion vacancies' 0.5 eV."}}, "run_times": {"this_property": ["Our DFT code, r²SCAN single point, 2 runs (5 atoms): 5 s (54 k-points) and 5 s (256 k-points) on 4 vCPUs (AMD EPYC).", "Our DFT code, r²SCAN single point with band energies, 2 runs (5 atoms, 54 k-points): 5 s (bands at 2 k-points) and 7 s (bands at 36 k-points) on 4 vCPUs (AMD EPYC).", "Our DFT code, HSE06 single point (5 atoms, 54 k-points): 9 s on 16 vCPUs (AMD EPYC).", "Our DFT code, r²SCAN single point with band energies (5 atoms, 128 k-points, bands at 4 k-points): 6 s on 4 vCPUs (AMD EPYC).", "Our DFT code, r²SCAN DFPT Γ-point phonons, permittivity and Born charges with their ground state (5 atoms, 5×5×5 k-mesh, further k-points of its own for the field's response): 32 s on 4 vCPUs (AMD EPYC).", "pydefect, finite-size charge corrections, 8 runs: 2 to 3 s each on 4 vCPUs (AMD EPYC), summing to 18 s.", "Its runs, timed or not, include those on the perfect crystal, and the semilocal search for the defect's structures."]}}